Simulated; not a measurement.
{"formula": "RbAg3ZrS4", "space_group": "P-43m", "property": "orbital make-up of the electronic states", "method": {"name": "r²SCAN+rVV10, with Löwdin's projections of the states", "program": "our DFT code", "known_error": "In our tests on 61 crystals, our DFT code and VASP agreed within 0.05 eV on a centre and 1 point on a share nine times in ten, but another choice of orbitals often changes a share by 10 to 60% of itself, and typically moves a centre by 0.1 eV, or by 0.3 for an early metal's d and 0.7 for a metal's p."}, "notes": ["Our DFT code projects the states on free atoms' orbitals, made orthogonal by Löwdin's method, and our own script averages over energy, so counts and shares are approximate.", "A shell's centre is the mean energy of the middle 80% of its filled states, over all its element's atoms, and its marks are the means around their 10% and 90% points. Its count includes its share of the bonds, so a formally empty shell has one too.", "Energies are from the valence-band top, and states are counted down to −12 eV, or −17 for Rb 4p, Zr 4d and S 3p. A shell may have gaps between its marks, so its centre is a mean and needn't be a level. Weight in a distant band can pull a mark far out, and the centre too.", "The shares of the highest filled and the lowest empty state are means over any states that are degenerate with them. Those within 0.3 eV can differ, since a flatter band nearby can outweigh that state.", "These states are calculated without spin–orbit coupling, which would split Rb 4p.", "The remaining notes are on the crystal's structure and ground state.", "r²SCAN+rVV10 puts Cu's and Ag's filled d levels too high, so such a compound's gap is typically 0.6 to 1.1 eV too narrow, and can close."], "caution": "Some of these results are doubtful; see the notes after them.", "structure": {"cell": {"a": 6.303}, "sites": [["Rb", "1a", 0, 0, 0], ["Ag", "3c", 0, 0.5, 0.5], ["Zr", "1b", 0.5, 0.5, 0.5], ["S", "4e", 0.2801, 0.2801, 0.2801]], "relaxed_in": "r²SCAN+rVV10", "starting_structure": "a calculated one from the Open Quantum Materials Database"}, "values": {"filled_shells": {"Rb 4p": {"electrons_per_atom": 6.0, "centre_eV": -10.21, "lower_mark_eV": -10.5, "upper_mark_eV": -10.2}, "Ag 4d": {"electrons_per_atom": 9.8, "centre_eV": -3.17, "lower_mark_eV": -4.3, "upper_mark_eV": -1.5}, "Zr 4d": {"electrons_per_atom": 2.9, "centre_eV": null, "lower_mark_eV": null, "upper_mark_eV": -1.5}, "S 3p": {"electrons_per_atom": 4.8, "centre_eV": -2.52, "lower_mark_eV": -4.3, "upper_mark_eV": -0.5}}, "shares_within_0.3_eV_of_the_valence_band_top_percent": {"S 3p": 68, "Ag 4d": 28, "the rest": 3}, "shares_within_0.3_eV_of_the_conduction_band_bottom_percent": {"S 3p": 5, "Zr 4d": 2, "Ag 4d": 1, "the rest": 92}, "shares_of_the_highest_filled_state_percent": {"S 3p": 69, "Ag 4d": 29, "the rest": 2}, "shares_of_the_lowest_empty_state_percent": {"S 3p": 2, "the rest": 98}}, "ground_state": {"method": "r²SCAN+rVV10", "program": "our DFT code", "energy_above_hull_meV_per_atom": 93, "magnetic_order": "none"}, "notes_on_the_results": {"notes": ["Part of Zr 4d lies far down, among the s bands, which pull its lower mark down to −8.8 eV, and can pull its centre too, which comes out at −2.93 eV, so neither is given as a value.", "The highest energy at which Rb 4p holds most of the states is −10.17 eV, and the next band begins 5.55 eV above that.", "The rest of the states lies in shells that aren't named, such as most elements' outer s, or in no orbital, as between the atoms. At the conduction-band bottom it is so large that the named shells are a poor description. Most metals' empty p shells aren't projected on, so their neighbours' counts and shares take in part of that weight."]}, "run_times": {"this_property": ["Our DFT code, r²SCAN+rVV10 single point with density of states (9 atoms, 4×4×4 k-mesh, 9×9×9 k-mesh for the density of states): 11 s on 16 vCPUs (Intel Xeon)."]}}